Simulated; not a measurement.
{"material": "amorphous In₇₀Sn₂₅Ge₅ oxide", "nominal_atomic_percent": {"Ge": 1.89, "In": 26.42, "O": 62.26, "Sn": 9.43}, "how_its_cells_were_made": "The learned potential PET-MAD-S 1.6 cooled 6 melts of about 98 atoms (starting temperature 3500 to 4100 K) at 77 to 270 K/ps, with its pressure corrected to DFT's, to 45% of their starting temperature, and then to 300 K in a few ps. VASP, in r²SCAN+rVV10 without spin, then relaxed each glass's atoms and volume at 0 K. Springs kept the hot anions from pairing. So fast a quench leaves more disorder than a real glass has, and the composition may really crystallise or unmix.", "cell": "Number 3 of 6. One cell's values scatter about the glass's.", "atoms_in_the_cell": {"Ge": 2, "In": 26, "O": 63, "Sn": 10}, "structure": {"method": "A learned potential's quench, last relaxed in r²SCAN+rVV10 by our DFT code.", "cubic_cell_side_angstrom": 11.036, "positions_angstrom": {"Ge": [[3.08, 4.22, 7.75], [10.81, 7.36, 0.1]], "In": [[10.55, 0.1, 4.12], [7.09, 1.81, 9.19], [6.62, 5.23, 4.31], [9.99, 3.61, 3.87], [0.3, 5.65, 8.75], [6.01, 8.4, 6.1], [4.27, 3.34, 3.53], [7.04, 1.47, 3.67], [2.1, 1.83, 5.68], [7.99, 8.04, 9.32], [10.19, 2.35, 7.0], [2.02, 9.12, 8.98], [8.74, 5.32, 6.72], [9.88, 1.98, 0.97], [3.01, 7.27, 0.59], [0.82, 8.47, 2.8], [4.47, 0.84, 10.88], [2.11, 0.91, 2.15], [1.12, 6.15, 5.49], [8.38, 9.62, 1.4], [4.77, 11.0, 7.7], [5.03, 6.91, 9.11], [6.8, 3.4, 1.16], [5.08, 9.79, 2.5], [9.81, 10.93, 9.55], [10.43, 8.5, 6.69]], "O": [[6.1, 3.09, 4.89], [6.43, 10.45, 6.42], [6.9, 10.6, 2.56], [4.22, 9.14, 4.23], [3.2, 0.22, 6.23], [10.78, 1.87, 10.11], [8.63, 6.24, 8.62], [8.53, 0.67, 4.77], [8.72, 5.71, 4.29], [10.06, 4.04, 8.32], [1.89, 5.44, 0.13], [4.6, 5.79, 10.97], [7.34, 3.74, 8.36], [2.35, 6.84, 2.63], [0.8, 4.76, 4.06], [1.19, 8.49, 0.71], [2.93, 1.81, 3.79], [4.18, 8.99, 7.11], [4.62, 5.0, 8.1], [3.52, 8.11, 9.83], [6.69, 5.39, 6.35], [2.99, 4.08, 2.01], [10.91, 7.69, 4.58], [2.62, 3.46, 9.27], [8.37, 8.53, 5.6], [1.4, 8.84, 7.03], [10.37, 10.52, 6.14], [10.78, 6.72, 1.87], [5.56, 2.11, 2.34], [0.77, 10.63, 9.45], [4.75, 7.73, 1.91], [10.86, 3.63, 1.91], [6.45, 7.73, 7.96], [8.75, 1.04, 7.94], [7.75, 7.7, 2.2], [9.78, 9.36, 2.97], [6.05, 5.04, 2.33], [2.74, 7.37, 5.27], [8.26, 2.8, 10.72], [3.65, 10.7, 1.37], [6.03, 7.29, 4.38], [8.42, 2.68, 2.57], [7.43, 5.23, 0.16], [8.76, 0.22, 0.24], [0.07, 0.71, 2.18], [1.13, 2.03, 7.57], [9.04, 9.43, 8.16], [10.3, 5.62, 10.61], [3.25, 0.28, 9.2], [0.11, 2.0, 4.98], [0.53, 7.58, 9.46], [4.33, 5.18, 4.45], [2.52, 1.94, 0.28], [6.02, 0.11, 9.68], [5.58, 1.9, 7.68], [6.41, 7.94, 10.67], [1.84, 5.36, 7.38], [9.06, 3.53, 5.73], [9.41, 8.47, 10.91], [1.52, 10.08, 3.99], [3.56, 3.27, 6.38], [5.16, 2.89, 10.8], [10.56, 6.42, 6.84]], "Sn": [[5.84, 3.67, 6.9], [8.98, 7.64, 3.84], [1.6, 1.48, 9.47], [4.06, 7.03, 3.81], [3.46, 4.01, 0.06], [1.14, 5.11, 2.06], [2.75, 9.41, 5.64], [8.37, 10.62, 6.46], [6.36, 6.62, 1.11], [8.66, 4.59, 9.77]]}}, "density": {"method": "The volume that VASP's r²SCAN+rVV10 gave after the learned potential's quench.", "known_error": "It was 4% from the measured density (root mean square) in 45 oxide glasses and dense films.", "g_per_cm3": 6.58}, "thermal_conductivity": {"method": "Calculated by the harmonic theory of Allen and Feldman, in r²SCAN+rVV10 without spin, by our plane-wave PAW DFT code. That relaxed the cell's atoms again at its volume, to 0.003 eV/Å, and found its force constants by perturbation theory, at 500 eV and Γ. They were interpolated to 4×4×4 wavevectors, with the long-ranged forces of the Born charges. A mode's diffusivity sums its couplings to the others by the heat flux, and we gave that sum's delta function a Gaussian's standard deviation of 1 meV, which is four spacings of the lower half of the modes. The modes have Bose–Einstein statistics, and the structure is frozen at every temperature. Anharmonicity, the long free paths of sound waves, any electrons' heat and a film's interfaces are left out.", "known_error": "It usually reads low, and it failed its check on films. For about 55 bulk oxide glasses at room temperature, it gave a median 0.8 of the measured value, and 0.65 to 1.1 for eight in ten. About a quarter of those were measured as diffusivities, which we multiplied by our own heat capacities. For 19 oxide and nitride films the median was 0.8 too, but that range was 0.5 to 1.6, and it predicted the changes between one laboratory's films no better than assuming none. In–Zn and In–Ga–Zn oxides read 0.45 to 0.75, and no oxide of Hf or Zr could be checked. Other temperatures are nearly unchecked, and the cold values can be much lower still, as Si₃N₄'s was at 100 K.", "at_300_k_w_per_m_k": 0.727, "along_x_y_and_z_at_300_k_w_per_m_k": [0.751, 0.651, 0.78], "by_temperature_w_per_m_k": {"100 K": 0.419, "150 K": 0.542, "200 K": 0.628, "250 K": 0.687, "300 K": 0.727, "400 K": 0.777, "500 K": 0.804, "600 K": 0.819}}, "dielectric_response": {"method": "Perturbation theory in r²SCAN+rVV10 by our DFT code, on a shifted 2×2×2 mesh, with the ions' part from the harmonic modes at Γ. One soft mode can dominate that part in a cell.", "known_error": "These weren't themselves checked against measurements. In 356 oxide cells both constants were a median 2% above those of a method in VASP, whose static constant erred by about 25% against measured oxides. That one was 1.6 to 1.8 times too high for five of nine films with much La or Zr, and only 0.4 to 0.6 of the four highest measured constants, those of Nb₂O₅, SrTa₂O₆, LaLuO₃ and a bismuth borate.", "electronic_dielectric_constant": 4.24, "static_dielectric_constant": 13.9, "mean_born_charges_e": {"Ge": 3.51, "In": 3.25, "O": -2.09, "Sn": 4.03}}, "notes_on_the_results": {"remarks": ["2 of the 6 melts showed Bragg peaks at first, and ended amorphous only when cooled again, faster."]}, "run_times": ["r²SCAN+rVV10 relaxation, perturbation theory with a field and Allen–Feldman sums in our DFT code (101 atoms): 798 s on 16 vCPUs (AMD EPYC)."]}